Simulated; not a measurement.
{"formula": "WFeRu2", "space_group": "P4/mmm", "property": "altermagnetism and spin splitting", "method": {"name": "r²SCAN", "program": "dft", "known_error": "Its classing of a given order agreed with a second analysis for all 137 antiferromagnets in our tests, so it is as sure as the calculated order and structure."}, "notes": ["The values leave out spin–orbit coupling.", "The remaining notes are on the crystal's structure and ground state.", "r²SCAN puts the magnetic metals Cr, Fe and Co too low in energy beside many of their compounds, so one that has been made can seem unstable, most of all where that element is among its competing phases.", "r²SCAN can give a metal moments that are too large, or that the real one lacks, and can choose the wrong order."], "caution": "The crystal's structure or ground state is in some doubt; see the notes after the results.", "values": {"is_altermagnet": false, "largest_spin_moment_within_a_sphere_μB": 2.67}, "structure": {"cell": {"a": 3.921, "c": 3.563}, "sites": [["W", "1a", 0, 0, 0], ["Fe", "1c", 0.5, 0.5, 0], ["Ru", "2e", 0, 0.5, 0.5]], "relaxed_in": "r²SCAN", "starting_structure": "a calculated one from the Alexandria database"}, "ground_state": {"method": "r²SCAN", "program": "dft", "energy_above_hull_meV_per_atom": 104, "magnetic_order": "antiferromagnetic"}, "notes_on_the_results": {"notes": ["In the calculated order, spins are parallel out to 3.56 Å, and opposed in all of the Fe–Fe pairs at 3.92 Å and in all at 5.30 Å. The real crystal's pattern can be another.", "It isn't an altermagnet, since a translation takes one spin's atoms to the other's, which makes the two spins' bands the same at every k-point. None of the orders that were searched is one.", "The remaining notes are on the crystal's structure and ground state.", "Against the structure on which the magnetic orders were first compared, the lowest one's relaxation strains the crystal by up to 3.5%."]}}